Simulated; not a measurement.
{"formula": "LiDyP4O12", "space_group": "C2/c", "property": "band gap", "method": {"name": "HSE06, without phonons or spin–orbit coupling", "program": "our DFT code"}, "notes": ["HSE06's band edges were sought on its k-mesh, at points where the ground state's bands lie at or near their edges, and where its own levels pointed to a narrower gap. So a place that symmetry doesn't fix is usually taken from those bands, and is only rough.", "Real 4f levels can lie within the gap, and absorb light below it.", "Coordinates of k are in the reciprocal axes of the conventional cell.", "The remaining notes are on the crystal's structure and ground state.", "Dy is calculated as trivalent, with its 4f electrons held in the core, so their moment and levels are left out. Its PAW file is pslibrary's, regenerated with an added f projector that was set by agreement with VASP."], "structure": {"cell": {"a": 16.247, "b": 7.015, "c": 9.567, "beta": 126.1}, "sites": [["Li", "4e", 0, 0.207, 0.25], ["Dy", "4e", 0, 0.7037, 0.25], ["P", "8f", 0.1372, 0.052, 0.1595], ["P", "8f", 0.1459, 0.3504, 0.597], ["O", "8f", 0.0647, 0.0028, 0.2025], ["O", "8f", 0.0698, 0.4167, 0.416], ["O", "8f", 0.1128, 0.2165, 0.0428], ["O", "8f", 0.128, 0.3842, 0.7303], ["O", "8f", 0.1563, 0.1257, 0.579], ["O", "8f", 0.2451, 0.0778, 0.3423]], "relaxed_in": "r²SCAN", "starting_structure": "a measured one from the Crystallography Open Database"}, "values": {"band_gap_eV": 8.1, "gap_type": "indirect, but nearly direct", "valence_top_at": "near k = (0, 0.32, 0)", "conduction_bottom_at": "Γ", "least_direct_gap_eV": 8.13, "least_direct_gap_at": "Γ"}, "ground_state": {"method": "r²SCAN", "program": "our DFT code", "energy_above_hull_meV_per_atom": 0, "band_gap_eV": 6.92, "magnetic_order_without_4f_moments": "none"}, "notes_on_the_results": {"notes": ["At their nearest, the two edges' k-points lie 0.28 Å⁻¹ apart."], "on_the_method": {"known_error": "In our tests on 19 crystals other than halides to which it gave over 6 eV, HSE06 missed the measured gap, mostly an edge of absorption, by 0.65 eV on average, and was usually too narrow."}}, "run_times": {"this_property": ["Our DFT code, HSE06 single point with band energies (36 atoms, 16 k-points, bands at 4 k-points): 4.0 min on 16 vCPUs (AMD EPYC)."]}}